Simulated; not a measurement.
{"material": "amorphous SiO₂/largely crystalline HfO₂ with an oxide layer of 50% La and 50% Ta", "family": "dipole layers between amorphous silica and largely crystalline hafnia", "design": {"dopant": "La", "codopant": "Ta", "share": 50}, "added_cations_1e14_per_cm2": {"La": 3.63, "Ta": 3.63}, "method": "Learned potentials made this structure. NEP89 quenched the two films, and PET-MAD relaxed them, and then, with every mass set to 25 u, melted the middle of the stack at 5000 K, held it at 3200 K for 4.5 ps, cooled it to 1400 K in 9 ps and then to 100 K, and relaxed it. r²SCAN at 500 eV (PAW, Γ point, dipole correction) then relaxed it for up to 12 steps, towards 0.12 eV/Å. Atoms tagged 0 stayed where the potentials put them, and those tagged 2 moved as one body. The undoped stacks' and crystalline oxides' values were calculated beforehand in the DFT code, with the same PAW files. A threshold shift is the vacuum step of a blank, which is the same stack with a layer of HfO₂, less this stack's.", "check_against_measurements": "This method missed its check: for six elements, differences between mean shifts were 0.32 V off, where 0.25 was allowed and predicting no change gives 0.44. That supports a large change's direction, and not its size. The other quantities are unchecked.", "limits": "There is no silicon channel, gate metal or fixed charge, and the layer was put at the interface by hand. The potentials have no explicit long-range electrostatics. PET-MAD's energies favour large dipoles more than r²SCAN's do, so it probably exaggerates differences between layers. The slab's free faces can set its gap. The melt's height is fixed by an assumed volume for each oxide, which the added thickness mostly repeats.", "note": "This is one small glass. Its step scatters from glass to glass by 0.6 to 1.2 V, depending on the layer, so only the mean of many is a prediction. A state's shares are as the DFT code divides it among the atoms, and another division would give other shares.", "zero_of_the_shifts": "The blank only adds HfO₂ to HfO₂, which should shift nothing, yet its vacuum step lies 0.26 ± 0.05 V from that of the stack with no layer, for an unknown cause. So the zero of these shifts is unsure by about that much, and those from the blank were mostly more negative than the measured ones.", "threshold_shift_of_all_cells_V": {"mean": -0.384, "standard_error": 0.066, "cells": 128, "mean_from_the_stack_with_no_layer": -0.119}, "r2SCAN": {"vacuum_step_hafnia_less_silica_eV": -1.645, "slab_gap_eV": 3.926, "highest_filled_state_shares": {"O": 0.96, "Si": 0.01, "Hf": 0.01, "La": 0.01, "Ta": 0.01}, "lowest_empty_state_shares": {"O": 0.36, "Si": 0.0, "Hf": 0.08, "La": 0.02, "Ta": 0.54}, "threshold_shift_V": 0.694, "largest_force_left_eV_per_angstrom": 0.081, "dopants": {"La": {"effective_coordination_number": 5.77, "oxygen_bond_angstrom": 2.452, "share_of_its_oxygens_on_Si": 0.11, "share_of_its_oxygens_on_Hf": 0.58}, "Ta": {"effective_coordination_number": 4.64, "oxygen_bond_angstrom": 1.918, "share_of_its_oxygens_on_Si": 0.11, "share_of_its_oxygens_on_Hf": 0.5}}, "Si_O_Si_bridges": 46, "oxygens_on_one_Si": 4, "O_O_bonds": 0}, "structure_from_the_learned_potentials": {"cell_angstrom": [10.5, 10.5, 30.0], "elements": "O O O O Si O O Si O O O Si O O Si O O Si O O O O O O O O O O Si O Si O Si O O Si O Si O O O O Si O Si O O Si O O Si Si Si O O Si O O O O O Si Si O Si Si O Si Si Si O O O O O O O O O O Hf Hf Hf Hf Hf O Hf O O Hf Hf O O O O O O O O Hf O O O Hf Hf O Hf O O Hf Hf O Hf O O Hf O O O O O O Hf O O Hf Hf Hf O O Hf Hf Hf O Hf O O O O O O O O O O O O O La La La Ta O O Ta Ta O Ta O O O O O O O O La O", "tags": "010000101011000010001100101101100111011101101010101010001111111000110110212121212221211122121222221122121221111222212111122112112111222211111221111111111111111111111111", "positions_angstrom": [[1.927, 1.31, 7.827], [7.436, 1.092, 11.631], [3.949, 4.829, 6.056], [0.362, 1.265, 5.706], [1.901, 1.433, 6.194], [4.692, 8.739, 5.572], [6.552, 6.312, 12.616], [2.369, 4.428, 6.186], [1.047, 1.187, 12.366], [0.579, 6.617, 7.63], [0.154, 6.618, 11.859], [5.95, 5.028, 11.813], [9.398, 4.539, 7.407], [5.057, 4.369, 8.256], [8.849, 8.543, 6.251], [2.846, 0.21, 5.68], [7.642, 0.444, 18.923], [0.757, 1.27, 8.943], [10.086, 7.746, 5.53], [2.122, 8.178, 6.051], [9.499, 10.088, 12.145], [9.053, 4.773, 12.003], [7.41, 8.107, 5.618], [7.438, 3.297, 8.632], [5.353, 2.492, 10.003], [5.612, 6.641, 6.865], [4.841, 7.799, 9.582], [2.504, 7.149, 10.62], [5.364, 5.053, 6.826], [3.021, 1.665, 10.736], [6.434, 1.933, 12.698], [6.166, 9.104, 7.69], [8.04, 3.655, 7.155], [3.299, 1.874, 15.446], [0.015, 5.099, 9.725], [9.04, 8.177, 9.431], [9.86, 1.13, 8.139], [0.509, 10.354, 11.636], [5.021, 1.224, 12.27], [0.813, 2.545, 9.99], [2.357, 2.89, 5.632], [7.094, 8.988, 12.408], [6.037, 7.851, 12.866], [6.804, 4.389, 6.344], [1.697, 2.387, 11.387], [1.598, 4.3, 7.641], [4.605, 8.039, 12.125], [5.981, 8.136, 6.382], [8.173, 9.416, 10.052], [1.528, 5.65, 5.431], [4.571, 1.277, 10.709], [9.491, 1.085, 6.552], [6.082, 3.736, 9.334], [8.904, 10.156, 6.1], [3.611, 9.394, 7.878], [0.962, 7.053, 6.112], [6.153, 3.59, 12.572], [0.126, 8.156, 9.835], [8.543, 6.784, 10.151], [0.742, 0.062, 10.031], [6.65, 4.813, 10.383], [7.99, 10.059, 11.558], [4.099, 7.121, 10.875], [8.875, 8.168, 7.826], [4.966, 9.235, 8.769], [0.256, 5.11, 8.145], [4.466, 5.58, 11.313], [9.603, 5.773, 10.872], [3.306, 9.262, 6.278], [1.085, 7.732, 11.084], [4.971, 10.439, 9.856], [8.444, 2.309, 6.332], [2.521, 6.621, 24.507], [2.444, 10.401, 17.55], [2.517, 1.372, 24.51], [1.419, 6.051, 18.636], [6.019, 9.061, 24.566], [9.206, 2.859, 20.325], [4.266, 1.412, 22.556], [6.018, 6.411, 16.661], [9.519, 5.25, 23.036], [4.269, 2.665, 24.14], [0.77, 7.914, 24.137], [0.575, 9.939, 16.893], [7.768, 7.914, 24.137], [9.626, 7.93, 20.641], [0.531, 1.872, 20.307], [9.436, 0.366, 20.985], [7.768, 1.414, 22.555], [0.769, 2.664, 24.138], [0.903, 6.923, 20.386], [2.52, 9.062, 24.569], [7.817, 5.744, 18.716], [0.77, 4.135, 22.749], [0.765, 1.413, 22.554], [2.519, 3.813, 24.567], [9.518, 6.618, 24.508], [7.766, 6.664, 22.553], [2.481, 5.414, 20.89], [2.482, 4.187, 18.8], [6.017, 6.621, 24.507], [9.519, 3.81, 24.561], [2.456, 2.764, 20.475], [2.521, 0.0, 23.041], [9.42, 4.374, 18.66], [6.019, 1.372, 24.51], [6.019, 5.25, 23.036], [0.894, 5.467, 14.594], [7.424, 8.468, 19.818], [7.592, 1.711, 20.511], [2.809, 9.42, 19.345], [7.768, 9.387, 22.75], [6.019, 0.001, 23.04], [9.52, 9.058, 24.561], [6.02, 3.812, 24.564], [9.453, 9.56, 19.444], [4.267, 6.662, 22.55], [9.644, 5.441, 20.682], [4.214, 5.311, 18.895], [2.592, 0.245, 20.784], [9.422, 3.537, 14.636], [4.269, 4.135, 22.75], [4.268, 7.912, 24.138], [4.536, 0.272, 18.869], [0.89, 8.697, 19.03], [7.769, 2.665, 24.138], [7.941, 6.636, 20.492], [4.192, 1.75, 20.334], [4.269, 9.385, 22.751], [0.634, 3.306, 18.802], [1.386, 6.235, 16.492], [4.19, 6.56, 20.438], [9.52, 10.5, 23.038], [0.773, 9.386, 22.751], [2.519, 5.25, 23.037], [7.768, 4.137, 22.748], [0.58, 8.081, 16.141], [6.061, 5.845, 20.924], [9.956, 5.537, 17.079], [0.067, 0.922, 15.715], [1.777, 3.562, 12.45], [9.519, 1.368, 24.51], [0.768, 6.661, 22.553], [5.961, 2.807, 20.136], [5.733, 8.001, 14.446], [4.649, 8.29, 19.342], [6.982, 1.649, 14.158], [3.825, 2.606, 18.333], [8.371, 7.213, 16.669], [5.905, 4.115, 17.847], [1.432, 2.891, 14.746], [6.168, 9.643, 19.04], [1.353, 9.02, 12.021], [6.396, 8.919, 17.329], [4.981, 7.927, 16.16], [4.144, 1.062, 16.822], [8.608, 6.399, 14.544], [9.692, 5.154, 13.819], [2.61, 7.934, 20.742], [0.188, 0.623, 18.8], [5.858, 1.837, 16.806], [2.244, 4.366, 16.766], [5.992, 0.214, 20.919], [3.288, 7.217, 16.369], [4.489, 9.847, 16.094], [9.16, 9.356, 17.454], [8.246, 1.628, 15.957], [8.146, 3.241, 17.696]]}, "structure_after_r2SCAN": {"cell_angstrom": [10.5, 10.5, 30.0], "elements": "O O O O Si O O Si O O O Si O O Si O O Si O O O O O O O O O O Si O Si O Si O O Si O Si O O O O Si O Si O O Si O O Si Si Si O O Si O O O O O Si Si O Si Si O Si Si Si O O O O O O O O O O Hf Hf Hf Hf Hf O Hf O O Hf Hf O O O O O O O O Hf O O O Hf Hf O Hf O O Hf Hf O Hf O O Hf O O O O O O Hf O O Hf Hf Hf O O Hf Hf Hf O Hf O O O O O O O O O O O O O La La La Ta O O Ta Ta O Ta O O O O O O O O La O", "tags": "010000101011000010001100101101100111011101101010101010001111111000110110212121212221211122121222221122121221111222212111122112112111222211111221111111111111111111111111", "positions_angstrom": [[1.927, 1.31, 7.827], [7.52, 1.224, 11.468], [3.949, 4.829, 6.056], [0.362, 1.265, 5.706], [1.901, 1.433, 6.194], [4.692, 8.739, 5.572], [6.607, 6.425, 12.562], [2.369, 4.428, 6.186], [1.09, 1.254, 12.337], [0.579, 6.617, 7.63], [0.16, 6.646, 11.838], [6.009, 5.11, 11.793], [9.398, 4.539, 7.407], [5.057, 4.369, 8.256], [8.849, 8.543, 6.251], [2.846, 0.21, 5.68], [8.021, 0.905, 18.64], [0.757, 1.27, 8.943], [10.086, 7.746, 5.53], [2.122, 8.178, 6.051], [9.521, 10.17, 12.13], [9.048, 4.842, 11.987], [7.41, 8.107, 5.618], [7.438, 3.297, 8.632], [5.378, 2.535, 10.023], [5.612, 6.641, 6.865], [4.846, 7.807, 9.584], [2.522, 7.175, 10.66], [5.364, 5.053, 6.826], [3.083, 1.665, 10.767], [6.573, 2.02, 12.624], [6.166, 9.104, 7.69], [8.04, 3.655, 7.155], [3.707, 2.264, 15.159], [0.001, 5.12, 9.719], [9.085, 8.235, 9.412], [9.86, 1.13, 8.139], [0.541, 10.413, 11.64], [5.157, 1.257, 12.269], [0.856, 2.559, 9.959], [2.357, 2.89, 5.632], [7.112, 9.105, 12.208], [6.106, 7.977, 12.764], [6.804, 4.389, 6.344], [1.751, 2.426, 11.344], [1.598, 4.3, 7.641], [4.62, 8.098, 12.122], [5.981, 8.136, 6.382], [8.297, 9.546, 9.955], [1.528, 5.65, 5.431], [4.637, 1.295, 10.726], [9.491, 1.085, 6.552], [6.095, 3.767, 9.335], [8.904, 10.156, 6.1], [3.611, 9.394, 7.878], [0.962, 7.053, 6.112], [6.213, 3.669, 12.541], [0.17, 8.165, 9.82], [8.548, 6.871, 10.153], [0.77, 0.068, 10.03], [6.665, 4.889, 10.341], [8.053, 10.188, 11.442], [4.118, 7.154, 10.894], [8.875, 8.168, 7.826], [4.966, 9.235, 8.769], [0.256, 5.11, 8.145], [4.498, 5.626, 11.345], [9.578, 5.813, 10.833], [3.306, 9.262, 6.278], [1.106, 7.777, 11.088], [5.001, 10.455, 9.848], [8.444, 2.309, 6.332], [2.886, 7.144, 24.245], [2.804, 10.886, 17.287], [2.882, 1.894, 24.248], [1.783, 6.497, 18.386], [6.384, 9.584, 24.304], [9.606, 3.34, 20.152], [4.631, 1.934, 22.294], [6.35, 6.817, 16.555], [9.885, 5.772, 22.774], [4.634, 3.187, 23.878], [1.135, 8.436, 23.876], [0.969, 10.283, 16.634], [8.133, 8.437, 23.876], [9.996, 8.408, 20.325], [0.926, 2.334, 20.068], [9.79, 0.848, 20.726], [8.133, 1.936, 22.293], [1.134, 3.186, 23.877], [1.277, 7.406, 20.112], [2.885, 9.584, 24.308], [8.206, 6.229, 18.478], [1.136, 4.658, 22.488], [1.13, 1.935, 22.292], [2.884, 4.335, 24.306], [9.883, 7.141, 24.246], [8.131, 7.186, 22.291], [2.842, 5.924, 20.645], [2.843, 4.638, 18.556], [6.382, 7.143, 24.246], [9.884, 4.332, 24.299], [2.847, 3.261, 20.246], [2.886, 0.522, 22.779], [9.776, 4.821, 18.49], [6.384, 1.894, 24.248], [6.384, 5.773, 22.775], [1.16, 5.773, 14.384], [7.741, 8.979, 19.666], [7.977, 2.204, 20.227], [3.169, 9.904, 19.077], [8.134, 9.909, 22.488], [6.384, 0.523, 22.778], [9.885, 9.581, 24.299], [6.385, 4.334, 24.303], [9.82, 10.061, 19.176], [4.632, 7.184, 22.289], [10.004, 5.932, 20.462], [4.578, 5.733, 18.684], [2.945, 0.735, 20.524], [9.692, 3.835, 14.6], [4.634, 4.657, 22.488], [4.634, 8.435, 23.876], [4.899, 0.725, 18.651], [1.265, 9.155, 18.719], [8.134, 3.187, 23.876], [8.301, 7.136, 20.242], [4.57, 2.226, 20.088], [4.634, 9.907, 22.489], [0.998, 3.759, 18.574], [1.702, 6.616, 16.233], [4.554, 7.043, 20.165], [9.886, 11.022, 22.776], [1.138, 9.909, 22.489], [2.884, 5.772, 22.776], [8.134, 4.659, 22.487], [0.865, 8.446, 15.841], [6.42, 6.35, 20.668], [10.314, 5.938, 16.874], [0.421, 1.296, 15.529], [1.846, 3.659, 12.336], [9.884, 1.89, 24.249], [1.133, 7.183, 22.291], [6.326, 3.286, 19.886], [5.94, 8.279, 14.338], [4.991, 8.729, 18.977], [7.275, 1.736, 14.017], [4.159, 3.028, 18.073], [8.743, 7.646, 16.428], [6.288, 4.573, 17.619], [1.707, 3.228, 14.661], [6.538, 10.108, 18.77], [1.344, 9.056, 12.042], [6.871, 9.331, 17.106], [5.293, 8.323, 16.082], [4.505, 1.518, 16.593], [8.829, 6.665, 14.368], [9.921, 5.415, 13.674], [2.98, 8.432, 20.467], [0.584, 1.077, 18.571], [6.225, 2.29, 16.598], [2.603, 4.78, 16.527], [6.376, 0.716, 20.654], [3.585, 7.65, 16.264], [4.895, 10.253, 15.993], [9.534, 9.828, 17.189], [8.568, 1.927, 15.841], [8.495, 3.624, 17.612]]}, "run_times": ["melt and quench of 2 cells with the learned potential PET-MAD, 64 runs (168 atoms): 2,310 to 6,753 s each on 4 vCPUs (AMD EPYC, Intel Xeon).", "r²SCAN relaxation, 128 runs (168 atoms): 128 to 709 s each on 16 vCPUs (AMD EPYC, Intel Xeon).", "HSE06 single point, 4 runs (168 atoms): 451 to 754 s each on 16 vCPUs (AMD EPYC)."]}